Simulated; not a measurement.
{"formula": "ScRhIr6", "space_group": "Fm-3m", "property": "Mössbauer parameters", "of": {"nucleus": "193Ir"}, "method": {"name": "r²SCAN", "program": "dft", "known_error": "These runs use's own PAW data, which differ from the ground state's."}, "notes": ["Spin–orbit coupling is left out, which can move the gradients at and beside Ir. In our tests it moved some heavy elements' by next to nothing, and Bi's in Bi₂Se₃ by over half.", "Where the asymmetry is near 1, the signs and Vzz's axis say little."], "structure": {"cell": {"a": 7.741}, "sites": [["Sc", "4a", 0, 0, 0], ["Rh", "4b", 0.5, 0.5, 0.5], ["Ir", "24d", 0, 0.25, 0.25]], "relaxed_in": "r²SCAN", "starting_structure": "a calculated one from the Open Quantum Materials Database"}, "values": {"sites": {"Ir": {"isomer_shift_mm_per_s": 0.42, "quadrupole_splitting_mm_per_s": 1.1, "Vzz_1e21_V_per_m2": 6.26, "asymmetry": 0.95, "Vzz_axis": "along ⟨110⟩ (towards a neighbouring Rh)"}}}, "ground_state": {"method": "r²SCAN", "program": "dft", "energy_above_hull_meV_per_atom": 17, "magnetic_order": "none"}, "notes_on_the_results": {"notes": ["The parameters are for atoms at rest. Velocities are for the γ ray of 73 keV. The splitting has the sign of eQVzz, for the ground level's tabulated quadrupole moment Q of +751 mb (Stone, IAEA, INDC(NDS)-0833, 2021).", "By Löwdin's projections in the DFT code, Ir's d orbitals hold 7.92 electrons, and dxy + dx²−y² − (dxz + dyz)/2 − dz² is +0.14, with z along the axis of Vzz. These counts move charge from anions to cations, so they compare only between sites with like neighbours, and to about 0.03 electron. A positive imbalance makes Vzz more positive, but uneven p orbitals, which aren't counted, often outweigh it.", "The isomer shift is against Ir metal, from the density at the nucleus by a straight line that is fitted to the measured shifts of 7 sites. So few sites make the known error itself unsure, and five of them are complex ions, which we calculated in salts of our own choice."]}, "run_times": {"this_property": ["r²SCAN single point with electric field gradients (8 atoms, 15×15×15 k-mesh): 51 s on 4 vCPUs (Intel Xeon).", "r²SCAN single point with electric field gradients on a coarser k-mesh as a check (8 atoms, 12×12×12 k-mesh): 53 s on 4 vCPUs (Intel Xeon).", "r²SCAN single point (8 atoms, 9×9×9 k-mesh): 9 s on 4 vCPUs (AMD EPYC).", "Together these used 7.5 vCPU-minutes."]}}